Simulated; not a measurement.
{"material": "bilayer HfSeS", "family": "van der Waals bilayers", "design": {"layer": "HfSeS"}, "joint": "bilayer HfSeS", "method": "Two layers in vacuum, at 0 K, with their atoms and lattice relaxed in r²SCAN+rVV10 (PAW, 500 eV, and 700 eV for the lattice). They are also pressed up to 1.2 Å closer and relaxed again, and the lower minimum is kept. Stiffnesses are those between the layers' centres of mass, with each plane of atoms free to move as a whole, and that for shear is the mean of two directions. The parted layers keep the joint's lattice. Where a crystal has two unlike gaps that alternate, only one is calculated. Band gaps are found on a k-mesh, where any spin–orbit shift is r²SCAN's, and any shift to HSE06 is interpolated from a mesh that may be coarser. Energies and forces have no spin–orbit coupling or dipole correction. No other stacking, magnetic order or charge-density wave is sought.", "check_against_measurements": {"summary": "Against the shear modes of few-layer graphene, hBN and 18 stacks of chalcogenides, measured by Raman scattering or pump and probe, the mean shear stiffness was 38% off in a change between two of them, and it met the check's bar only without Bi₂Te₃ (Zhao et al., 2014), which had been set aside beforehand. It was too low in every case, and by 26 to 62% in the tellurides, among them MnBi₂Te₄ (Bartram et al., 2022), the only magnet or ternary, and one crystal's softer direction was threefold off (Froehlicher et al., 2017). Against breathing modes the normal stiffness was too low in 17 of 20 crystals, and most of its error is from Bi₂Te₃ and MnBi₂Te₄, whose measurements others contradict. The gap was 0.15 Å wider on average than 26 bulk crystals' (Crystallography Open Database), or 0.08 Å without the four whose outermost atoms are pnictogens. The work of separation missed its bar, and at 0.19 J/m² off in a change did no better than predicting none.", "properties": {"shear stiffness": {"bar": "met", "least_change_taken_as_resolved": "40%"}, "normal stiffness": {"bar": "missed, with an error in a change of 76% on all 20 crystals, against a bar of 28%, and 104% for predicting no change", "least_change_taken_as_resolved": "80%"}, "gap between the layers": {"bar": "missed, with an error in a change of 0.33 Å, against a bar of 0.15, and 0.64 for predicting no change", "least_change_taken_as_resolved": "0.35 Å"}}, "failed": {"work of separation": "an error in a change of 0.19 J/m², against a bar of 0.10 and 0.19 for predicting no change"}}, "start": "The layers began as they lie in a library's structure of the crystal, which a learned potential had relaxed. The library doesn't list that structure as measured. Their gap began at 3.37 Å. Once relaxed, they were pressed 1.2 Å closer and relaxed again, which led to the same energy, within 0.002 J/m².", "spins": "The calculation has no spin polarisation.", "k_mesh": [17, 17], "values": {"normal_stiffness_GPa_per_nm": 58.1, "breathing_mode_per_cm": 28.4, "breathing_mode_share_of_rigid_motion": 1.0, "shear_stiffness_GPa_per_nm": 16.3, "shear_modes_per_cm": [15.0, 15.0], "gap_between_outermost_nuclei_angstrom": 3.076, "nearest_atoms": "Se–S", "nearest_distance_angstrom": 3.74, "work_of_separation_J_per_m2": 0.276, "rigid_pull_angstrom_and_J_per_m2": [[-0.3595, 0.0576], [-0.1795, 0.0118], [0.0005, 0.0], [0.1805, 0.0081], [0.3605, 0.0266], [0.5405, 0.0499], [0.7205, 0.0743], [0.9005, 0.0978], [1.0805, 0.1195]], "one_layer_as_it_lies_in_the_joint": {"method": "HSE06 plus r²SCAN's spin–orbit shift", "band_gap_eV": 1.46}, "bilayer": {"method": "HSE06 plus r²SCAN's spin–orbit shift", "band_gap_eV": 1.4}}, "structure_before_relaxing": {"lattice_angstrom": [[3.7246, 0.0, 0.0], [-1.8623, 3.2256, 0.0], [0.0, 0.0, 25.92]], "symbols": ["Hf", "S", "Se", "Hf", "S", "Se"], "positions_angstrom": [[0.0, 0.0, 9.662], [1.862, 1.075, 8.285], [0.0, 2.15, 11.277], [0.0, 0.0, 16.02], [1.862, 1.075, 14.643], [0.0, 2.15, 17.635]], "layer": [0, 0, 0, 1, 1, 1]}, "structure": {"lattice_angstrom": [[3.6913, 0.0, 0.0], [-1.8456, 3.1967, 0.0], [0.0, 0.0, 25.92]], "symbols": ["Hf", "S", "Se", "Hf", "S", "Se"], "positions_angstrom": [[0.0, 0.0, 9.815], [1.846, 1.066, 8.429], [0.0, 2.131, 11.422], [0.0, 0.0, 15.884], [1.846, 1.066, 14.497], [0.0, 2.131, 17.491]], "layer": [0, 0, 0, 1, 1, 1]}, "run_times": ["r²SCAN+rVV10 relaxation of the lattice in the DFT code, 2 runs (6 atoms): 154 to 249 s each on 4 vCPUs (AMD EPYC).", "r²SCAN+rVV10 relaxation, 3 runs (3 to 6 atoms): 14 to 17 s each on 4 vCPUs (AMD EPYC).", "r²SCAN+rVV10 single points, 6 runs (6 atoms): 62 to 486 s each on 4 vCPUs (AMD EPYC).", "r²SCAN+rVV10 band edges, 4 runs (3 to 6 atoms): 3 to 14 s each on 16 vCPUs (AMD EPYC, Intel Xeon).", "r²SCAN spin–orbit band edges, 2 runs (3 to 6 atoms): 18 to 71 s each on 16 vCPUs (AMD EPYC, Intel Xeon).", "HSE06 band edges, 2 runs (3 to 6 atoms): 9 to 17 s each on 16 vCPUs (AMD EPYC)."]}